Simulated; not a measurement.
{"formula": "Cr2B", "space_group": "Fddd", "property": "magnetic moments under pressure", "method": {"name": "r²SCAN, from cells of slightly less and more volume with the shape and atoms relaxed, at 0 K", "program": "dft", "known_error": "In our tests of r²SCAN on three strongly magnetic metals, the net moment's fall with pressure was within 12% of the measured one in two of them, but three times too small in YFe₂, and in 29 crystals whose d ln m/d ln V was 1 or more, another meta-GGA found no magnetic order in half, and typically differed by a factor of two in the rest."}, "notes": ["r²SCAN can give V, Cr or Mn moments that are too large, or that the real metal lacks, and may then make it far too soft. In one test, on ten metals in which a third or more of the atoms were of those elements and had at least 1 μB, three bulk moduli were 24 to 43% below the measured ones, and the rest within 18%.", "The remaining notes are on the crystal's structure and ground state.", "r²SCAN puts the magnetic metals Cr, Fe and Co too low in energy beside many of their compounds, so one that has been made can seem unstable, most of all where that element is among its competing phases.", "r²SCAN can give a metal moments that are too large, or that the real one lacks, and can choose the wrong order."], "caution": "Some of these results are doubtful; see the notes after them.", "structure": {"origin_choice": 2, "cell": {"a": 4.228, "b": 7.338, "c": 14.582}, "sites": [["Cr", "16f", 0.125, 0.2908, 0.125], ["Cr", "16g", 0.125, 0.125, 0.5412], ["B", "16g", 0.125, 0.125, 0.2505]], "relaxed_in": "r²SCAN", "starting_structure": "a calculated one from the Materials Project"}, "values": {"log_moment_slope_with_log_volume": 17.6, "hydrostatic_bulk_modulus_GPa": 125}, "ground_state": {"method": "r²SCAN", "program": "dft", "energy_above_hull_meV_per_atom": 58, "magnetic_order": "antiferromagnetic"}, "notes_on_the_results": {"notes": ["With 2% less and more volume (steps of 0.02 in ln V), and the shape and atoms relaxed, in the same magnetic order, the pressure changes by +2.93 and −2.09 GPa, which is a bulk modulus of 125 GPa. Each 1% of volume changes a by 0.37%, b by 0.30% and c by 0.33%.", "The integral of the spin density's size, which is 0.73 μB per atom, changes by −39.49% when squeezed and by +30.86% when stretched, so d ln m/d ln V is 17.59.", "Its elastic constants didn't settle whether the structure is mechanically stable, and these results are for it with its symmetry kept.", "The remaining notes are on the crystal's structure and ground state.", "In its magnetic order, a distortion shifts atoms by up to 0.02 Å, which is averaged out in the structure that is given."]}, "run_times": {"this_property": ["r²SCAN relaxation in a fixed cell, 6 runs (12 atoms, 768 k-points, spin-polarised): from 4.4 min (3 steps) to 15 min (5 steps) on 16 vCPUs, summing to 64 min."]}}